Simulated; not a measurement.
{"formula": "LiCl", "space_group": "Fm-3m", "property": "the optical frequencies, with the atoms that move in each", "method": {"name": "lattice dynamics at Γ, starting from the crystal as relaxed in AM05", "program": "VASP 6.6.1", "run_in": "AM05", "as_run": ["VASP calculated the vibrations at Γ from displacements in AM05, for the relaxed crystal."], "in_general": "The harmonic frequencies at the zone centre of the primitive cell are calculated in the ground state's own method and magnetic order, for a metal or an insulator. They leave out the longitudinal shift, anharmonicity and the rest of the zone, so they can't show that a crystal is stable. Against 15 or more crystals' measurements, r²SCAN's and HSE06's highest frequency was typically 2 or 3% off, more if soft. Our DFT code gives the force constants, or VASP the forces on displaced atoms, from which our own scripts take them. The scripts impose the crystal's symmetry and the acoustic sum rule, and find the modes."}, "notes": ["VASP calculated the vibrations at Γ from displacements in AM05, for the relaxed crystal."], "structure": {"cell": {"a": 5.121}, "sites": [["Li", "4a", 0, 0, 0], ["Cl", "4b", 0.5, 0.5, 0.5]], "relaxed_in": "AM05", "starting_structure": "a measured one from the Crystallography Open Database"}, "values": {"lowest_optical_vibration_at_Γ_in_cm⁻¹": 182, "highest_vibration_at_Γ_without_the_longitudinal_shift_in_cm⁻¹": 182}, "notes_on_the_results": {"notes": ["Optical vibrations at Γ in cm⁻¹: 182 (×3). Its kinetic energy is 84% Li and 16% Cl. In a polar crystal these are the transverse frequencies.", "Each element's frequency in cm⁻¹, if one of its atoms moved in every primitive cell, all in step, with the other atoms held, as a root mean square over sites and directions: Li 167 and Cl 74. That leaves out the forces between an atom and its own copies, the nearest 3.6 Å away, so an atom that moved alone could be far faster. The root mean square of all the frequencies at Γ, with the three acoustic ones as zero, is 129 cm⁻¹."]}, "run_times": {"this_calculation": ["VASP, AM05 forces in one displaced cell for Γ phonons, 2 runs (2 atoms, 7×7×7 k-mesh): 13 to 19 s each on 16 vCPUs (AMD EPYC)."]}}